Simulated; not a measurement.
{"formula": "SrRhBi2", "space_group": "Immm", "property": "orbital make-up of the electronic states", "method": {"name": "r²SCAN+rVV10, with Löwdin's projections of the states", "program": "our DFT code", "known_error": "In our tests on 61 crystals, our DFT code and VASP agreed within 0.05 eV on a centre and 1 point on a share nine times in ten, but another choice of orbitals often changes a share by 10 to 60% of itself, and typically moves a centre by 0.1 eV, or by 0.3 for an early metal's d and 0.7 for a metal's p."}, "notes": ["Our DFT code projects the states on free atoms' orbitals, made orthogonal by Löwdin's method, and our own script averages over energy, so counts and shares are approximate.", "A shell's centre is the mean energy of the middle 80% of its filled states, over all its element's atoms, and its marks are the means around their 10% and 90% points. Its count includes its share of the bonds, so a formally empty shell has one too.", "Energies are from the Fermi level, and states are counted down to −12 eV, or −17 for Bi 6s and Bi 6p. A shell may have gaps between its marks, so its centre is a mean and needn't be a level. Weight in a distant band can pull a mark far out, and the centre too.", "Densities of states are of both spins, and are converged to about 5%, except beside narrow peaks and in dips. Those at the Fermi level are averaged over about 0.1 eV, so beside a steep edge they take in its tail.", "The rest of the states lies in shells that aren't named, such as most elements' outer s, or in no orbital, as between the atoms. Most metals' empty p shells aren't projected on, so their neighbours' counts and shares take in part of that weight.", "The empty d shell of Sr is projected on for the shares, and not for the counts.", "The d shell of Sr is wide enough to take in part of the neighbours' states, so its weight at the Fermi level can be too high.", "These states are calculated without spin–orbit coupling, which would split Bi 6p."], "structure": {"cell": {"a": 4.864, "b": 9.802, "c": 18.176}, "sites": [["Sr", "4g", 0, 0.2405, 0], ["Sr", "4i", 0, 0, 0.2062], ["Rh", "8l", 0, 0.2483, 0.3482], ["Bi", "4i", 0, 0, 0.4165], ["Bi", "4j", 0.5, 0, 0.0834], ["Bi", "8l", 0, 0.3363, 0.1991]], "relaxed_in": "r²SCAN+rVV10", "starting_structure": "a calculated one from the Alexandria database"}, "values": {"filled_shells": {"Rh 4d": {"electrons_per_atom": 8.6, "centre_eV": -2.29, "lower_mark_eV": -3.9, "upper_mark_eV": -0.9}, "Bi 6s": {"electrons_per_atom": 1.8, "centre_eV": -11.24, "lower_mark_eV": -12.5, "upper_mark_eV": -7.3}, "Bi 6p": {"electrons_per_atom": 3.6, "centre_eV": -3.02, "lower_mark_eV": -5.2, "upper_mark_eV": -0.7}}, "states_at_the_fermi_level_per_eV_per_atom": 0.48, "mean_states_per_eV_per_atom_in_ranges_from_the_fermi_level": {"−1.5 to 0 eV": 0.65, "−0.3 to 0 eV": 0.47, "0 to 0.3 eV": 0.43, "0 to 1.5 eV": 0.43}, "shares_at_the_fermi_level_percent": {"Bi 6p": 43, "Rh 4d": 33, "Sr 4d": 13, "Bi 6s": 5, "the rest": 6}, "states_at_the_fermi_level_per_eV_per_atom_of_its_element": {"Sr 4d": 0.25, "Rh 4d": 0.63, "Bi 6s": 0.047, "Bi 6p": 0.41}}, "ground_state": {"method": "r²SCAN+rVV10", "program": "our DFT code", "energy_above_hull_meV_per_atom": 36, "magnetic_order": "none"}, "notes_on_the_results": {"notes": ["Within 1.5 eV of the Fermi level the density of states, per eV and atom and averaged over about 0.1 eV, is highest (0.92) at −1.45 eV. Within 1.5 eV of the Fermi level it is lowest (0.30) at +1.15 eV."]}, "run_times": {"this_property": ["Our DFT code, r²SCAN+rVV10 single point with density of states, 2 runs (16 atoms, 8×8×8 k-mesh, 14×14×14 k-mesh for the density of states): 6.0 to 6.1 min each on 16 vCPUs (Intel Xeon).", "Of these, the runs added for the analysis of the shells (methods run: r²SCAN+rVV10) used 96 vCPU-minutes.", "Of these, the runs added for the analysis of the Fermi level (methods run: r²SCAN+rVV10) used 97 vCPU-minutes.", "A calculation may also rest on runs that weren't added for it."]}}